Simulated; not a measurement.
{"material": "amorphous In₁₉Sb₁₉Ge₁₃Se₄₉", "nominal_atomic_percent": {"Ge": 13.0, "In": 19.0, "Sb": 19.0, "Se": 49.0}, "how_its_cells_were_made": "A learned potential (a NEP) cooled 6 melts of about 100 atoms (starting temperature 1200 K) at 0.7 to 2.1 K/ps, under 0.3 GPa, and another, PET-MAD, annealed them. VASP, in r²SCAN+rVV10 without spin, then relaxed each glass's atoms and volume at 0 K. The melts were cooled under a load, which was chosen to bring six trial glasses near their measured densities. So fast a quench leaves more disorder than a real glass has, and the composition may really crystallise or unmix.", "cells": 6, "density": {"method": "The volume that VASP's r²SCAN+rVV10 gave after the learned potential's quench.", "known_error": "It was about 4% under the measured density in 32 chalcogenide glasses and films.", "g_per_cm3": 5.38}, "thermal_conductivity": {"method": "Calculated by the harmonic theory of Allen and Feldman, in r²SCAN+rVV10 without spin, by our plane-wave PAW DFT code. That relaxed each cell's atoms again at its volume, to 0.003 eV/Å, and found its force constants by perturbation theory, at 300 eV and Γ. They were interpolated to 4×4×4 wavevectors, with the long-ranged forces of the Born charges. Those forces are left out in cells 1 and 4, and the levels there are smeared by 0.05 eV. A mode's diffusivity sums its couplings to the others by the heat flux, and we gave that sum's delta function a Gaussian's standard deviation of 0.36 to 0.39 meV, which is four spacings of the lower half of the modes. The modes have Bose–Einstein statistics, and the structure is frozen at every temperature. Anharmonicity, the long free paths of sound waves, any electrons' heat and a film's interfaces are left out.", "known_error": "It usually reads low, and it failed its check on changes. For about 35 chalcogenide glasses and films at room temperature, it gave a median of about 0.75 of the measured value, and 0.6 to 1.15 for eight in ten. Most bulk selenides read about 0.7, as did Ge₂Sb₂Te₅, the best-measured film, while one laboratory's films and two Te-rich glasses mostly read high. It followed the changes among bulk Ge–Ga–Se glasses, but among like tellurides it did worse than assuming none. Other temperatures are unchecked, and many such glasses soften or crystallise below 600 K.", "numerical_tests": "In tests on about ten chalcogenide cells, another k-point moved the value at 300 K by up to 4%, and the recommended 500 eV by about 1% at most. Leaving out the Born charges' forces lowered it by 2 to 6%. VASP's force constants, with our own sum, gave 7% more in one cell. Twice the atoms moved GeSe₂'s by −1 ± 3%.", "cautions": ["Some of these results are doubtful; see the notes after them."], "at_300_k_w_per_m_k": 0.182, "its_standard_error_over_the_cells": 0.005, "by_cell_at_300_k_w_per_m_k": {"1": 0.162, "2": 0.18, "3": 0.192, "4": 0.189, "5": 0.197, "6": 0.172}, "thermal_diffusivity_at_300_k_mm2_per_s": 0.131, "by_temperature_w_per_m_k": {"100 K": 0.164, "150 K": 0.174, "200 K": 0.179, "250 K": 0.181, "300 K": 0.182, "400 K": 0.183, "500 K": 0.184, "600 K": 0.184}, "notes_on_the_results": {"cautions": ["In cell 1, some interpolated modes away from Γ are imaginary, and are left out.", "Cell 1: Its response to a field was very uneven, or off by over 10% by the program's estimate, so it was run again without the field.", "Cell 4: Its response to a field was very uneven, or off by over 10% by the program's estimate, so it was run again without the field."]}}, "minimum_thermal_conductivity": {"method": "Cahill and Pohl's formula, for comparison, with the speeds of sound from Voigt's averages of VASP's r²SCAN+rVV10 elastic constants. For those a learned potential proposed how the ions follow a strain.", "known_error": "It reads high. For about 35 chalcogenides, the value at 300 K was a median 1.3 times the measured one, and 1.1 to 2.1 for eight in ten. Such cells' Young's moduli average about 14% under the measured ones, so the speeds are probably a little low.", "longitudinal_and_transverse_speeds_km_per_s": [2.63, 1.44], "at_300_k_w_per_m_k": 0.32, "at_high_temperature_w_per_m_k": 0.33}, "thermodynamics": {"method": "Our harmonic sums over the same r²SCAN+rVV10 modes of our DFT code, at constant volume.", "known_error": "They weren't checked against measurements. They leave out anharmonicity, expansion, the glass transition and the configurational entropy.", "heat_capacity_j_per_g_k": {"100 K": 0.202, "150 K": 0.233, "200 K": 0.247, "250 K": 0.254, "300 K": 0.258, "400 K": 0.262, "500 K": 0.264, "600 K": 0.265}, "vibrational_entropy_at_300_k_j_per_k_and_mole_of_atoms": 43.5, "zero_point_energy_mev_per_atom": 22.8}, "vibrations": {"method": "Our sums over the same harmonic r²SCAN+rVV10 modes and Allen–Feldman diffusivities of our DFT code, with the cells pooled. A participation ratio is 1 where all atoms share a mode's energy equally.", "known_error": "They weren't checked against measurements. In four cells of various glasses, VASP's wavenumbers agreed within about 5 cm⁻¹ (root mean square). So small a cell describes the lowest band poorly, and overstates a localised mode's participation ratio.", "columns": ["per cent of the modes", "their mean diffusivity in mm²/s", "per cent of the conductivity at 300 K", "their mean participation ratio at Γ", "per cent of the infrared intensity at Γ, by the Born charges of cells 2, 3, 5 and 6"], "by_wavenumber_per_cm": {"0 to 20": [1.9, 0.548, 8.2, 0.27, 0.3], "20 to 40": [8.7, 0.31, 21.4, 0.44, 2.2], "40 to 60": [12.6, 0.223, 22.1, 0.47, 3.7], "60 to 80": [12.0, 0.173, 16.3, 0.47, 6.0], "80 to 100": [10.0, 0.133, 10.3, 0.42, 6.3], "100 to 120": [6.8, 0.093, 4.9, 0.32, 7.0], "120 to 140": [6.3, 0.065, 3.2, 0.25, 10.0], "140 to 160": [8.7, 0.063, 4.1, 0.25, 14.5], "160 to 180": [8.8, 0.056, 3.7, 0.23, 13.7], "180 to 200": [8.1, 0.05, 3.0, 0.22, 13.9], "200 to 220": [7.4, 0.039, 2.1, 0.16, 10.4], "220 to 240": [4.0, 0.02, 0.6, 0.1, 5.4], "240 to 260": [2.7, 0.008, 0.2, 0.05, 3.0], "260 to 280": [1.4, 0.005, 0.0, 0.04, 2.7], "280 to 300": [0.6, 0.001, 0.0, 0.02, 0.9], "300 to 320": [0.1, 0.0, 0.0, 0.02, 0.0]}}, "dielectric_response": {"method": "Perturbation theory in r²SCAN+rVV10 by our DFT code, on one shifted k-point, with the ions' part from the harmonic modes at Γ. One soft mode can dominate that part in a cell, so these are medians over cells 2, 3, 5 and 6.", "known_error": "These weren't checked against measurements, and defect levels in a quenched cell's gap can inflate them. In 99 chalcogenide cells the electronic constant was a median 6% above that of a method in VASP, and the static one 9%. In cells 2, 3, 5 and 6, the program warned that the k-points may be too few for this response.", "electronic_dielectric_constant": 13.1, "static_dielectric_constant": 26.3, "mean_born_charges_e": {"Ge": 2.1, "In": 3.12, "Sb": 1.5, "Se": -2.33}}, "notes_on_the_results": {"remarks": ["3 of the 6 melts showed Bragg peaks at first, and ended amorphous only when cooled again, faster."]}, "run_times": ["r²SCAN+rVV10 relaxation, perturbation theory with a field and Allen–Feldman sums in our DFT code, 6 runs (100 atoms): 970 to 1,185 s each on 16 vCPUs (AMD EPYC).", "r²SCAN+rVV10 relaxation, perturbation theory and Allen–Feldman sums in our DFT code, 2 runs (100 atoms): 865 to 927 s each on 16 vCPUs (AMD EPYC)."]}